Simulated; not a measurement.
{"material": "amorphous SiO₂/largely crystalline HfO₂ with an oxide layer of 75% Nb and 25% Mo", "family": "dipole layers between amorphous silica and largely crystalline hafnia", "design": {"dopant": "Mo", "codopant": "Nb", "share": 75}, "added_cations_1e14_per_cm2": {"Mo": 1.81, "Nb": 5.44}, "method": "Learned potentials made this structure. NEP89 quenched the two films, and PET-MAD relaxed them, and then, with every mass set to 25 u, melted the middle of the stack at 5000 K, held it at 3200 K for 4.5 ps, cooled it to 1400 K in 9 ps and then to 100 K, and relaxed it. r²SCAN at 500 eV (PAW, Γ point, dipole correction) then relaxed it for up to 12 steps, towards 0.12 eV/Å. Atoms tagged 0 stayed where the potentials put them, and those tagged 2 moved as one body. The undoped stacks' and crystalline oxides' values were calculated beforehand in the DFT code, with the same PAW files. A threshold shift is the vacuum step of a blank, which is the same stack with a layer of HfO₂, less this stack's.", "check_against_measurements": "This method missed its check: for six elements, differences between mean shifts were 0.32 V off, where 0.25 was allowed and predicting no change gives 0.44. That supports a large change's direction, and not its size. The other quantities are unchecked. No measured shift was compared for Mo. No measured shift was compared for Nb.", "limits": "There is no silicon channel, gate metal or fixed charge, and the layer was put at the interface by hand. The potentials have no explicit long-range electrostatics. PET-MAD's energies favour large dipoles more than r²SCAN's do, so it probably exaggerates differences between layers. The slab's free faces can set its gap. The melt's height is fixed by an assumed volume for each oxide, which the added thickness mostly repeats.", "note": "This is one small glass. Its step scatters from glass to glass by 0.6 to 1.2 V, depending on the layer, so only the mean of many is a prediction. A state's shares are as the DFT code divides it among the atoms, and another division would give other shares.", "zero_of_the_shifts": "The blank only adds HfO₂ to HfO₂, which should shift nothing, yet its vacuum step lies 0.26 ± 0.05 V from that of the stack with no layer, for an unknown cause. So the zero of these shifts is unsure by about that much, and those from the blank were mostly more negative than the measured ones. This layer's mean shift is negative from the blank and positive from the stack with no layer, so the calculation doesn't show which way it moves a threshold.", "threshold_shift_of_all_cells_V": {"mean": -0.178, "standard_error": 0.065, "cells": 124, "mean_from_the_stack_with_no_layer": 0.084}, "r2SCAN": {"vacuum_step_hafnia_less_silica_eV": -1.51, "slab_gap_eV": 2.761, "highest_filled_state_shares": {"O": 0.95, "Si": 0.0, "Hf": 0.02, "Nb": 0.02, "Mo": 0.0}, "lowest_empty_state_shares": {"O": 0.39, "Si": 0.01, "Hf": 0.01, "Nb": 0.14, "Mo": 0.45}, "threshold_shift_V": -0.385, "largest_force_left_eV_per_angstrom": 0.081, "dopants": {"Mo": {"effective_coordination_number": 4.34, "oxygen_bond_angstrom": 1.811, "share_of_its_oxygens_on_Si": 0.2, "share_of_its_oxygens_on_Hf": 0.2}, "Nb": {"effective_coordination_number": 4.94, "oxygen_bond_angstrom": 1.936, "share_of_its_oxygens_on_Si": 0.31, "share_of_its_oxygens_on_Hf": 0.38}}, "Si_O_Si_bridges": 43, "oxygens_on_one_Si": 10, "O_O_bonds": 0}, "structure_from_the_learned_potentials": {"cell_angstrom": [10.5, 10.5, 30.0], "elements": "O O O O Si Si O Si Si Si Si O O Si O O O O Si O O O Si O O O Si Si O Si Si Si Si O O O O Si O O O Si O Si O O O O Si O O O O O O Si Si O Si O O O O O Si O O O O Si O O Hf O O O O O O O O O O O O O O Hf O Hf O Hf O O Hf O O O O O Hf Hf O Hf O O O O O Hf O Hf Hf Hf O Hf O Hf O Hf O O O O O O Hf Hf Hf O Hf O O O Hf Hf Hf O O O O Hf Hf O O O O O O O Nb O O Nb Nb O O Nb Mo O O Nb O O O O Mo O O O O Nb O", "tags": "11100110101111110100100100100100010101110111101110000011010011101010010111211112112221122211221212112121222222211222121212121112221211212112111211111111111111111111111111111", "positions_angstrom": [[10.095, 1.618, 10.412], [0.68, 6.378, 10.78], [10.108, 5.179, 12.928], [1.158, 9.436, 7.355], [10.282, 9.322, 8.161], [7.229, 7.301, 12.102], [7.024, 7.062, 16.902], [3.871, 9.848, 6.669], [10.071, 3.64, 13.456], [7.702, 5.45, 6.621], [3.551, 0.322, 9.529], [4.132, 7.318, 10.897], [2.039, 4.317, 11.349], [10.24, 6.58, 12.104], [2.181, 8.771, 11.619], [9.046, 2.742, 12.607], [6.388, 6.367, 6.422], [0.361, 10.397, 12.143], [8.786, 3.986, 9.014], [4.925, 8.612, 6.499], [10.307, 4.385, 9.486], [4.45, 1.598, 8.991], [5.206, 7.167, 7.182], [6.788, 8.856, 11.854], [5.641, 7.363, 8.747], [8.546, 9.056, 5.581], [3.791, 8.734, 11.619], [4.771, 2.083, 7.478], [7.656, 3.997, 5.886], [1.222, 4.997, 10.072], [1.164, 9.407, 5.743], [3.706, 4.853, 8.078], [9.131, 0.048, 5.984], [4.727, 5.061, 9.376], [3.899, 6.18, 7.142], [8.053, 3.274, 10.284], [9.299, 10.493, 7.614], [8.731, 2.078, 11.174], [1.838, 9.601, 14.174], [5.292, 8.305, 15.415], [9.624, 7.906, 7.701], [1.134, 9.128, 12.797], [4.195, 8.864, 13.183], [7.078, 10.315, 12.537], [4.288, 10.012, 10.725], [0.422, 7.996, 5.335], [2.058, 0.754, 10.056], [6.44, 6.302, 11.094], [5.229, 6.478, 10.04], [3.931, 3.467, 7.246], [6.352, 2.299, 7.345], [4.395, 0.877, 6.434], [0.125, 0.099, 5.278], [2.744, 9.601, 5.485], [7.843, 0.755, 11.45], [0.564, 0.333, 10.582], [9.46, 7.758, 6.065], [0.313, 7.76, 13.063], [7.792, 2.586, 6.692], [8.871, 6.288, 5.845], [2.365, 5.121, 14.086], [5.746, 0.7, 12.907], [8.767, 7.075, 11.692], [8.246, 1.367, 5.702], [2.088, 5.971, 15.472], [8.867, 2.793, 7.903], [1.057, 3.013, 13.362], [2.251, 5.004, 8.776], [7.91, 5.144, 8.226], [2.324, 3.923, 12.926], [3.472, 9.816, 8.257], [0.023, 9.555, 9.723], [1.864, 2.519, 19.391], [9.34, 0.846, 16.184], [1.479, 9.511, 24.719], [5.766, 5.917, 20.652], [0.76, 4.239, 19.072], [0.499, 6.119, 20.658], [8.087, 4.255, 19.467], [6.721, 6.012, 24.722], [5.734, 9.514, 20.926], [2.819, 7.41, 15.349], [1.793, 7.76, 22.903], [9.537, 9.515, 24.67], [9.533, 6.02, 24.677], [5.767, 2.663, 20.654], [0.438, 2.526, 20.85], [5.574, 0.763, 24.291], [4.324, 4.27, 22.709], [8.166, 6.016, 23.2], [6.104, 7.842, 19.135], [4.679, 7.74, 20.587], [4.324, 0.763, 22.704], [7.049, 4.265, 22.906], [7.355, 6.168, 19.026], [7.048, 0.764, 22.906], [3.163, 5.944, 21.031], [4.28, 6.023, 24.668], [8.455, 6.175, 20.977], [6.944, 6.92, 13.672], [5.578, 4.264, 24.294], [4.674, 0.778, 20.611], [7.048, 7.764, 22.909], [4.624, 4.307, 20.672], [1.797, 0.763, 22.902], [9.576, 0.764, 22.716], [9.535, 2.514, 24.671], [6.722, 9.514, 24.722], [1.794, 4.266, 22.897], [2.912, 9.512, 23.186], [4.28, 9.515, 24.659], [9.933, 0.72, 20.601], [2.113, 9.522, 19.198], [0.331, 0.762, 24.297], [9.575, 4.266, 22.717], [5.573, 7.764, 24.295], [9.544, 3.482, 14.976], [0.332, 4.263, 24.298], [8.6, 0.728, 19.129], [0.329, 7.761, 24.301], [0.577, 9.353, 20.6], [1.478, 6.009, 24.72], [8.491, 9.495, 21.077], [1.478, 2.516, 24.714], [7.917, 9.956, 13.895], [3.184, 2.502, 21.011], [7.328, 2.335, 19.272], [2.914, 6.014, 23.189], [8.164, 9.514, 23.198], [4.281, 2.515, 24.658], [9.759, 4.282, 20.58], [6.722, 2.514, 24.718], [7.171, 9.803, 17.221], [4.858, 2.538, 17.971], [8.166, 2.514, 23.197], [9.817, 7.78, 20.627], [2.913, 2.516, 23.184], [3.017, 9.856, 16.935], [8.484, 2.405, 21.061], [9.576, 7.761, 22.716], [9.023, 5.841, 17.705], [1.982, 5.971, 19.282], [7.22, 9.539, 19.385], [4.323, 7.762, 22.706], [3.2, 9.587, 20.958], [9.189, 8.626, 16.068], [0.822, 7.677, 18.415], [4.329, 2.984, 15.707], [0.531, 6.336, 15.796], [5.736, 5.026, 18.159], [3.701, 1.287, 16.982], [6.425, 3.259, 13.933], [8.688, 7.983, 18.943], [7.751, 3.247, 15.543], [3.491, 9.134, 15.023], [6.075, 0.686, 19.14], [2.234, 2.284, 17.235], [5.046, 2.096, 13.992], [6.226, 6.731, 15.416], [3.677, 3.011, 13.0], [3.335, 4.307, 19.042], [9.939, 7.272, 17.07], [0.894, 0.752, 19.092], [7.331, 5.003, 15.518], [3.222, 7.702, 19.156], [2.613, 5.311, 16.905], [8.027, 10.377, 15.78], [4.15, 0.598, 15.121], [3.396, 0.722, 19.003], [6.848, 1.319, 15.377], [4.867, 5.617, 15.69], [4.351, 4.284, 17.218], [7.653, 2.891, 17.326]]}, "structure_after_r2SCAN": {"cell_angstrom": [10.5, 10.5, 30.0], "elements": "O O O O Si Si O Si Si Si Si O O Si O O O O Si O O O Si O O O Si Si O Si Si Si Si O O O O Si O O O Si O Si O O O O Si O O O O O O Si Si O Si O O O O O Si O O O O Si O O Hf O O O O O O O O O O O O O O Hf O Hf O Hf O O Hf O O O O O Hf Hf O Hf O O O O O Hf O Hf Hf Hf O Hf O Hf O Hf O O O O O O Hf Hf Hf O Hf O O O Hf Hf Hf O O O O Hf Hf O O O O O O O Nb O O Nb Nb O O Nb Mo O O Nb O O O O Mo O O O O Nb O", "tags": "11100110101111110100100100100100010101110111101110000011010011101010010111211112112221122211221212112121222222211222121212121112221211212112111211111111111111111111111111111", "positions_angstrom": [[10.201, 1.679, 10.386], [0.821, 6.359, 10.736], [10.202, 5.098, 12.779], [1.158, 9.436, 7.355], [10.282, 9.322, 8.161], [7.338, 7.23, 11.868], [7.312, 6.963, 16.544], [3.871, 9.848, 6.669], [10.194, 3.576, 13.357], [7.702, 5.45, 6.621], [3.575, 0.314, 9.516], [4.128, 7.214, 10.848], [2.06, 4.174, 11.216], [10.314, 6.525, 11.999], [2.195, 8.725, 11.534], [9.102, 2.646, 12.599], [6.388, 6.367, 6.422], [0.4, 10.391, 12.114], [8.786, 3.986, 9.014], [4.925, 8.612, 6.499], [10.297, 4.403, 9.467], [4.45, 1.598, 8.991], [5.206, 7.167, 7.182], [6.908, 8.761, 11.512], [5.641, 7.363, 8.747], [8.546, 9.056, 5.581], [3.8, 8.656, 11.505], [4.771, 2.083, 7.478], [7.656, 3.997, 5.886], [1.235, 4.952, 10.031], [1.164, 9.407, 5.743], [3.706, 4.853, 8.078], [9.131, 0.048, 5.984], [4.756, 5.004, 9.338], [3.899, 6.18, 7.142], [8.085, 3.286, 10.3], [9.299, 10.493, 7.614], [8.8, 2.066, 11.113], [1.912, 9.534, 14.072], [5.405, 8.186, 15.255], [9.624, 7.906, 7.701], [1.158, 9.09, 12.717], [4.285, 8.775, 13.038], [7.183, 10.2, 12.231], [4.32, 9.938, 10.65], [0.422, 7.996, 5.335], [2.104, 0.753, 10.065], [6.477, 6.181, 10.996], [5.245, 6.415, 9.992], [3.931, 3.467, 7.246], [6.352, 2.299, 7.345], [4.395, 0.877, 6.434], [0.125, 0.099, 5.278], [2.744, 9.601, 5.485], [7.954, 0.7, 11.217], [0.607, 0.349, 10.562], [9.46, 7.758, 6.065], [0.3, 7.737, 12.96], [7.792, 2.586, 6.692], [8.871, 6.288, 5.845], [2.5, 5.0, 13.848], [5.839, 0.538, 12.604], [8.859, 6.943, 11.468], [8.246, 1.367, 5.702], [2.194, 5.875, 15.196], [8.867, 2.793, 7.903], [1.146, 2.892, 13.239], [2.251, 5.004, 8.776], [7.91, 5.144, 8.226], [2.421, 3.761, 12.75], [3.472, 9.816, 8.257], [0.033, 9.577, 9.718], [2.031, 2.456, 19.023], [9.507, 0.797, 15.779], [1.684, 9.437, 24.306], [5.957, 5.852, 20.304], [0.918, 4.156, 18.684], [0.68, 6.05, 20.26], [8.219, 4.154, 19.108], [6.926, 5.939, 24.309], [5.92, 9.436, 20.522], [2.936, 7.302, 15.092], [1.998, 7.687, 22.489], [9.742, 9.442, 24.256], [9.738, 5.946, 24.264], [5.956, 2.576, 20.288], [0.619, 2.456, 20.465], [5.779, 0.69, 23.878], [4.529, 4.197, 22.296], [8.371, 5.943, 22.787], [6.276, 7.751, 18.738], [4.849, 7.664, 20.18], [4.529, 0.69, 22.291], [7.254, 4.192, 22.493], [7.519, 6.071, 18.663], [7.253, 0.691, 22.493], [3.359, 5.873, 20.62], [4.485, 5.949, 24.254], [8.643, 6.108, 20.559], [7.094, 6.952, 13.459], [5.783, 4.191, 23.881], [4.861, 0.708, 20.222], [7.253, 7.691, 22.496], [4.825, 4.236, 20.262], [2.002, 0.69, 22.489], [9.781, 0.691, 22.303], [9.74, 2.441, 24.258], [6.928, 9.441, 24.309], [1.999, 4.193, 22.483], [3.117, 9.439, 22.773], [4.486, 9.442, 24.246], [10.111, 0.644, 20.19], [2.288, 9.448, 18.796], [0.536, 0.689, 23.884], [9.78, 4.193, 22.304], [5.778, 7.69, 23.882], [9.701, 3.507, 14.886], [0.537, 4.19, 23.885], [8.768, 0.652, 18.727], [0.534, 7.688, 23.887], [0.755, 9.278, 20.196], [1.683, 5.936, 24.307], [8.677, 9.414, 20.664], [1.683, 2.443, 24.3], [8.049, 9.809, 13.552], [3.376, 2.434, 20.618], [7.486, 2.244, 18.894], [3.119, 5.941, 22.776], [8.369, 9.441, 22.785], [4.486, 2.442, 24.245], [9.935, 4.21, 20.163], [6.927, 2.441, 24.305], [7.327, 9.743, 16.838], [5.0, 2.488, 17.694], [8.371, 2.441, 22.784], [10.003, 7.712, 20.214], [3.118, 2.442, 22.771], [3.122, 9.772, 16.689], [8.679, 2.317, 20.656], [9.781, 7.688, 22.303], [9.237, 5.711, 17.442], [2.148, 5.898, 18.881], [7.384, 9.46, 18.983], [4.528, 7.689, 22.293], [3.394, 9.5, 20.551], [9.352, 8.582, 15.679], [0.958, 7.595, 18.012], [4.555, 2.896, 15.407], [0.635, 6.239, 15.482], [5.863, 4.958, 17.849], [3.882, 1.229, 16.687], [6.528, 3.153, 13.524], [8.862, 7.933, 18.521], [7.862, 3.129, 15.176], [3.598, 9.038, 14.845], [6.23, 0.6, 18.73], [2.41, 2.223, 16.846], [5.204, 1.96, 13.686], [6.358, 6.641, 15.144], [3.749, 2.825, 12.763], [3.475, 4.225, 18.684], [10.028, 7.189, 16.738], [1.067, 0.687, 18.699], [7.366, 4.873, 15.149], [3.385, 7.621, 18.748], [2.72, 5.213, 16.616], [8.233, 10.259, 15.41], [4.339, 0.475, 14.889], [3.555, 0.668, 18.651], [7.016, 1.225, 14.968], [4.953, 5.562, 15.397], [4.49, 4.213, 16.874], [7.707, 2.802, 16.948]]}, "run_times": ["melt and quench of 2 cells with the learned potential PET-MAD, 64 runs (173 atoms): 2,499 to 8,274 s each on 4 vCPUs (AMD EPYC, Intel Xeon).", "r²SCAN relaxation, 127 runs (173 atoms): 129 to 1,338 s each on 16 vCPUs (AMD EPYC, Intel Xeon).", "HSE06 single point, 4 runs (173 atoms): 445 to 1,099 s each on 16 vCPUs (AMD EPYC, Intel Xeon)."]}